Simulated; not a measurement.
{"formula": "NiP3O9", "space_group": "P-1", "property": "effective masses", "method": {"name": "r²SCAN+U without spin–orbit coupling or phonons, as the bare bands' conductivity masses, averaged over each edge's carriers at 300 K", "program": "The DFT code and BoltzTraP2 26.3.1"}, "notes": ["A carrier's mass is the harmonic mean over directions.", "The distance to the next band is the least at one k-point, among the states within 0.1 eV of the edge.", "The moments are held in their order, which a real crystal may have lost at 300 K. Another order, even of nearly the same energy, can halve or double a heavy mass.", "Values are capped at 50 mₑ. A heavier mass is only rough, and the interpolation's noise can make it far too light.", "These masses can depend strongly on the U, and with the same U two codes differed by a quarter in one of our tests. Real carriers in such a crystal may hop as small polarons, which are left out.", "The remaining notes are on the crystal's structure and ground state.", "In our tests on oxides, the gap in r²SCAN with a U missed measured ones by 0.5 eV on average, and was about as often too wide as too narrow.", "r²SCAN+U can choose the wrong magnetic order, or give one to a crystal that really has none."], "caution": "Some of these results are doubtful; see the notes after them.", "values": {"electron_mass_mₑ": "over 50", "electron_masses_by_direction_mₑ": {"at 2° from [01−1]": 30, "at 19° from [111]": "over 50", "at 12° from [1−1−1]": "over 50"}, "electron_density_of_states_mass_mₑ": 16, "effective_density_of_conduction_states_at_300_K_per_cm3": 1.6e+21, "distance_to_the_next_conduction_band_of_its_spin_eV": 0.17, "hole_mass_mₑ": 27, "hole_masses_by_direction_mₑ": {"at 2° from the normal to the bc plane": 14, "at 6° from the normal to the ab plane": 35, "at 3° from b": "over 50"}, "hole_density_of_states_mass_mₑ": 15, "effective_density_of_valence_states_at_300_K_per_cm3": 1.4e+21, "distance_to_the_next_valence_band_of_its_spin_eV": 0.0}, "structure": {"cell": {"a": 6.505, "b": 6.957, "c": 7.311, "alpha": 75.08, "beta": 86.63, "gamma": 88.52}, "sites": [["Ni", "2i", 0.1362, 0.0878, 0.1348], ["P", "2i", 0.1272, 0.7614, 0.5449], ["P", "2i", 0.3098, 0.3866, 0.7579], ["P", "2i", 0.3548, 0.9676, 0.7777], ["O", "2i", 0.0575, 0.2415, 0.3263], ["O", "2i", 0.1123, 0.8282, 0.3367], ["O", "2i", 0.1579, 0.3405, 0.9264], ["O", "2i", 0.1739, 0.9318, 0.9207], ["O", "2i", 0.2228, 0.5378, 0.5805], ["O", "2i", 0.3106, 0.8802, 0.6042], ["O", "2i", 0.3565, 0.2032, 0.6725], ["O", "2i", 0.4399, 0.0968, 0.156], ["O", "2i", 0.4981, 0.535, 0.182]], "relaxed_in": "r²SCAN+U (U = 2.4 eV on Ni)", "starting_structure": "a calculated one from the Alexandria database"}, "ground_state": {"method": "r²SCAN+U", "program": "dft", "energy_above_hull_meV_per_atom": 90, "magnetic_order": "antiferromagnetic"}, "notes_on_the_results": {"notes": ["Electrons: 29.7 mₑ at 2° from [01−1], 75 at 19° from [111] and 710 at 12° from [1−1−1], with a harmonic mean of 62. Their density-of-states mass, with all bands and valleys, is 16.1 mₑ. At the edge's own wavevector, the next band of its spin lies 0.21 eV higher. Among the states within 0.1 eV of the edge, that vertical distance falls to about 0.17 eV.", "Holes: 13.9 mₑ at 2° from the normal to the bc plane, 35.4 at 6° from the normal to the ab plane and 90 at 3° from b, with a harmonic mean of 27.0. Their density-of-states mass, with all bands and valleys, is 14.9 mₑ. At the edge's own wavevector, the next band of its spin lies 0.05 eV lower. Among the states within 0.1 eV of the edge, that vertical distance falls to zero.", "The gap of these bands, 0.53 eV, is well under HSE06's, 1.44, but HSE06 can overstate the gaps of such compounds, so either may be the nearer.", "The real crystal may be a metal, without these band edges.", "The magnetic cell is twice as large as the crystal's primitive cell. That folds the bands, so the next band can be the same one, brought from another wavevector.", "The remaining notes are on the crystal's structure and ground state.", "Another structure of this formula, one from the Materials Project in space group P1, lies 29 meV per atom below the crystal."], "on_the_method": {"known_error": "We have no test on magnets or on bands as narrow as its electrons' and holes', whose masses depend strongly on the functional and the U, and whose real carriers often hop as small polarons."}}, "run_times": {"this_property": ["r²SCAN+U single point with band energies, 7 runs (52 atoms, 80 k-points, spin-polarised): from 79 s (bands at 1 k-point) to 8.0 min (bands at 160 k-points) on 16 vCPUs, summing to 25 min.", "BoltzTraP2, band interpolation and Boltzmann transport (52 atoms, 28 bands, 95 irreducible k-points): 6 s on 4 vCPUs (AMD EPYC).", "Together these used 6.7 vCPU-hours."]}}